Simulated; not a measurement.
{"formula": "FeGaAl", "space_group": "I4mm", "property": "magnetic moments under pressure", "method": {"name": "r²SCAN, from cells of slightly less and more volume with the shape and atoms relaxed, at 0 K", "program": "dft", "known_error": "In our tests of r²SCAN on three strongly magnetic metals, the net moment's fall with pressure was within 12% of the measured one in two of them, but three times too small in YFe₂, and in 29 crystals whose d ln m/d ln V was 1 or more, another meta-GGA found no magnetic order in half, and typically differed by a factor of two in the rest."}, "notes": ["The remaining notes are on the crystal's structure and ground state.", "r²SCAN puts the magnetic metals Cr, Fe and Co too low in energy beside many of their compounds, so one that has been made can seem unstable, most of all where that element is among its competing phases.", "r²SCAN can give a metal moments that are too large, or that the real one lacks, and can choose the wrong order."], "caution": "The crystal's structure or ground state is in some doubt; see the notes after the results.", "values": {"log_moment_slope_with_log_volume": 3.02, "hydrostatic_bulk_modulus_GPa": 122}, "structure": {"cell": {"a": 3.069, "c": 8.237}, "sites": [["Fe", "2a", 0, 0, 0], ["Ga", "2a", 0, 0, 0.3421], ["Al", "2a", 0, 0, 0.6576]], "relaxed_in": "r²SCAN", "starting_structure": "a calculated one from the Alexandria database"}, "ground_state": {"method": "r²SCAN", "program": "dft", "energy_above_hull_meV_per_atom": 68, "magnetic_order": "antiferromagnetic"}, "notes_on_the_results": {"notes": ["With 2% less and more volume (steps of 0.02 in ln V), and the shape and atoms relaxed, in the same magnetic order, the pressure changes by +2.55 and −2.33 GPa, which is a bulk modulus of 122 GPa. Each 1% of volume changes a by 0.36% and c by 0.27%.", "The integral of the spin density's size, which is 0.53 μB per atom, changes by −6.17% when squeezed and by +5.92% when stretched, so d ln m/d ln V is 3.02.", "The remaining notes are on the crystal's structure and ground state.", "In its magnetic order, a distortion strains the crystal by up to 0.3%, which is averaged out in the structure that is given."]}, "run_times": {"this_property": ["r²SCAN relaxation in a fixed cell, 6 runs (6 atoms, 1,152 k-points, spin-polarised): from 11 s (1 step) to 21 s (3 steps) on 16 vCPUs (AMD EPYC), summing to 96 s."]}}